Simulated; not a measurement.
{"formula": "Cu3Au2Zn2", "space_group": "C2/m", "property": "relaxed structure and formation energy", "method": {"name": "r²SCAN", "program": "dft", "known_error": "On alloys and other crystals with few anions or none in our tests, it missed measured formation enthalpies by 0.05 eV per atom and volumes by 1.5% on average. Its competing phases and elements may have used any of our builds. Put on one zero, their energies agreed within 0.13 meV per atom in nine of ten, but about one magnetic run in fifty ended in another state."}, "notes": ["A learned potential took the relaxation's first steps, and DFT finished it. No distortion of lower symmetry was looked for, except any that an order of spins or orbitals brings, so the crystal may be unstable against one.", "The values with spin–orbit coupling rest on a further run, with no atom moved. All the others leave it out.", "The hull is built from a list of measured and predicted phases of these elements, in the same method. Most of those were relaxed by a learned potential and then loosely by DFT, which in a few left the potential's cell as it was.", "In our tests the cohesive energies of 22 transition metals missed by 0.4 eV per atom on average, and a compound carries its elements' errors in proportion.", "The states at the Fermi level are averaged over about 0.1 eV.", "A label such as Cu1 counts that element's sites, in the structure's order.", "The formation energy is relative to fcc Cu, fcc Au and hcp Zn.", "Our list of phases has no other structure of this formula, so none was compared."], "structure": {"cell": {"a": 12.335, "b": 2.743, "c": 6.569, "beta": 118.44}, "sites": [["Cu", "2a", 0, 0, 0], ["Cu", "4i", 0.3015, 0, 0.7228], ["Au", "4i", 0.3646, 0, 0.1782], ["Zn", "4i", 0.0815, 0, 0.4237]], "relaxed_in": "r²SCAN", "before_relaxation": {"source": "a calculated one from the Alexandria database", "space_group": "P-1", "cell": {"a": 2.807, "b": 6.396, "c": 6.64, "alpha": 61.97, "beta": 89.67, "gamma": 77.36}, "sites": [["Cu", "1a", 0, 0, 0], ["Cu", "2i", 0.2976, 0.396, 0.7216], ["Au", "2i", 0.3675, 0.2727, 0.1767], ["Zn", "2i", 0.0855, 0.8379, 0.4244]]}}, "values": {"formation_energy_eV_per_atom": -0.064, "energy_above_hull_meV_per_atom": 75, "cohesive_energy_eV_per_atom": 3.13, "band_gap_eV": 0.0, "states_at_fermi_level_per_eV_per_atom": 0.26, "unenhanced_sommerfeld_coefficient_mJ_per_K2_per_mol_of_atoms": 0.62, "density_g_per_cm3": 12.15, "volume_Å3_per_atom": 13.96, "magnetic_order": "none", "formation_energy_with_spin_orbit_eV_per_atom": -0.073, "band_gap_with_spin_orbit_eV": 0.0, "states_at_fermi_level_with_spin_orbit_per_eV_per_atom": 0.27, "dimensions_of_bonding": 3, "is_polar": false, "nearest_neighbours_Å": {"Cu–Zn": 2.47, "Cu–Au": 2.71}, "neighbours": {"Cu1": "2 Zn at 2.47 Å, 6 Cu (4 at 2.64 and 2 at 2.74 Å) and 4 Au at 2.81 Å [cuboctahedron]", "Cu2": "3 Zn (1 at 2.48 and 2 at 2.49 Å), 6 Cu (2 at 2.64, 2 at 2.74 and 2 at 2.92 Å) and 3 Au (1 at 2.71 and 2 at 2.79 Å) [anticuboctahedron]", "Au": "5 Cu (1 at 2.71, 2 at 2.79 and 2 at 2.81 Å), 4 Zn at 2.74 Å and 4 Au (2 at 2.74 and 2 at 3.01 Å)", "Zn": "4 Cu (1 at 2.47, 1 at 2.48 and 2 at 2.49 Å), 3 Zn (1 at 2.64 and 2 at 2.74 Å) and 4 Au at 2.74 Å"}, "lowest_mixture_of_other_formulas": [{"formula": "Cu2AuZn", "space_group": "P4/mmm", "share_of_atoms": 0.857, "formation_energy_eV_per_atom": -0.124, "structure_is_from": "Alexandria"}, {"formula": "AuZn", "space_group": "P2_13", "share_of_atoms": 0.143, "formation_energy_eV_per_atom": -0.232, "structure_is_by_analogy": true}], "energy_above_that_mixture_meV_per_atom": 75}, "notes_on_the_results": {"notes": ["The crystal's relaxation began in space group P-1 with 7 atoms in the primitive cell, and ended within 0.03 Å of the higher symmetry of space group C2/m.", "The AuZn in the mixture lies 10 meV per atom below a measured form, which is in space group Pm-3m (COD 1510322).", "No lower state came from starting with parallel spins."]}, "run_times": {"relaxation_and_ground_state": ["The learned potential PET-MAD, first guess at the structure, which DFT may not use (7 atoms): 11 s on 4 vCPUs (Intel Xeon).", "r²SCAN single point, 2 runs (7 atoms): 16 s (396 k-points, light settings) and 17 s (112 k-points, spin-polarised) on 4 vCPUs (AMD EPYC).", "r²SCAN single point, 2 runs (7 atoms, 396 k-points, spin-polarised, light settings): 9 to 15 s each on 16 vCPUs (AMD EPYC).", "r²SCAN relaxation, 2 runs (7 atoms, 8 steps): 18 s (420 k-points) and 40 s (960 k-points) on 16 vCPUs (AMD EPYC).", "r²SCAN single point with band energies (7 atoms, 490 k-points, bands at 1,174 k-points): 22 s on 16 vCPUs (AMD EPYC).", "r²SCAN single point with density of states (7 atoms, 256 k-points, 2,048-point k-mesh for the density of states): 18 s on 16 vCPUs (AMD EPYC).", "r²SCAN+SOC single point with density of states (7 atoms, 256 k-points, 2,048-point k-mesh for the density of states): 75 s on 16 vCPUs (AMD EPYC).", "Together these used 55 vCPU-minutes."]}}